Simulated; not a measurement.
{"formula": "Sn3Te", "space_group": "P4/mmm", "property": "Bader charges", "method": {"name": "r²SCAN+rVV10, with Bader's analysis of the density", "program": "our DFT code", "known_error": "In our tests on over 100 crystals, our DFT code's and VASP's mean charges of an element differed by 0.01 e in the median, and by about 0.3 e at most, in perchlorates, where our DFT code's match a calculation with all the electrons."}, "notes": ["Sites are numbered by element in the order of the structure's list, and are given only where an element's atoms differ by 0.05 e or more.", "A Bader charge is not an oxidation state: in a salt it's usually smaller, and in an alloy it also counts how the atoms share the space.", "Our own script averages the atoms' charges, and gives any maximum of the density on a bond between two like atoms of a non-metal or metalloid to those atoms.", "Electrons between the atoms, as in an electride, count as an atom's unless the density has a maximum there.", "The values leave out spin–orbit coupling."], "values": {"mean_charges_e": {"Sn": 0.21, "Te": -0.64}, "charges_of_unlike_sites_e": {"Sn1": -0.02, "Sn2": 0.47, "Sn3": 0.2}, "mean_basin_volumes_Å3": {"Sn": 27.8, "Te": 34.5}}, "structure": {"cell": {"a": 4.361, "c": 6.198}, "sites": [["Sn", "1a", 0, 0, 0], ["Sn", "1b", 0, 0, 0.5], ["Sn", "1c", 0.5, 0.5, 0], ["Te", "1d", 0.5, 0.5, 0.5]], "relaxed_in": "r²SCAN+rVV10", "starting_structure": "a calculated one from the Alexandria database"}, "ground_state": {"method": "r²SCAN+rVV10", "program": "our DFT code", "energy_above_hull_meV_per_atom": 67, "magnetic_order": "none"}, "run_times": {"this_property": ["Our DFT code, r²SCAN+rVV10 single point with Bader charges (4 atoms, 1,792 k-points): 19 s on 4 vCPUs (AMD EPYC)."]}}